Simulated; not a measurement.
{"formula": "RaSr4Ti5O15", "space_group": "P4/mmm", "property": "relaxed structure and formation energy", "method": {"name": "r²SCAN", "program": "dft", "known_error": "On oxides and halides in our tests, it missed measured formation enthalpies by 0.07 eV per atom and volumes by 1% on average."}, "notes": ["A learned potential took the relaxation's first steps, and DFT finished it. No distortion of lower symmetry was looked for, except any that an order of spins or orbitals brings, so the crystal may be unstable against one.", "The values with spin–orbit coupling rest on a further run, with no atom moved. All the others leave it out.", "The hull is built from a list of measured and predicted phases of these elements, in the same method. Most of those were relaxed by a learned potential and then loosely by DFT, which in a few left the potential's cell as it was.", "In our tests the cohesive energies of 22 transition metals missed by 0.4 eV per atom on average, and a compound carries its elements' errors in proportion.", "A label such as Sr1 counts that element's sites, in the structure's order.", "The formation energy is relative to bcc Ra, fcc Sr (ferromagnetic in r²SCAN, unlike the real metal; the moments lower that metal by about 8 meV per Sr atom), ω-Ti (lower in r²SCAN than its usual form) and O₂ molecules.", "Our list of phases has no other structure of this formula, so none was compared.", "Nearly all the compounds of Ra from which the hull is built are copies of like elements' compounds, so a missing competing phase is likelier than usual.", "Radium has no stable isotope, so this crystal is radioactive.", "The gap in r²SCAN is typically 20 to 30% too narrow, by our tests."], "caution": "Some of these results are doubtful; see the notes after them.", "structure": {"cell": {"a": 3.936, "c": 19.691}, "sites": [["Ra", "1a", 0, 0, 0], ["Sr", "2g", 0, 0, 0.2037], ["Sr", "2g", 0, 0, 0.4012], ["Ti", "1d", 0.5, 0.5, 0.5], ["Ti", "2h", 0.5, 0.5, 0.1055], ["Ti", "2h", 0.5, 0.5, 0.3026], ["O", "1c", 0.5, 0.5, 0], ["O", "2e", 0, 0.5, 0.5], ["O", "2h", 0.5, 0.5, 0.2037], ["O", "2h", 0.5, 0.5, 0.4012], ["O", "4i", 0, 0.5, 0.1074], ["O", "4i", 0, 0.5, 0.3026]], "relaxed_in": "r²SCAN", "before_relaxation": {"source": "a guess, made by putting other elements into another crystal's structure, with its cell estimated from like compounds, by learned potentials and a fit to DFT's volumes", "space_group": "P4/mmm", "cell": {"a": 3.932, "c": 19.66}, "sites": [["Ra", "1a", 0, 0, 0], ["Sr", "2g", 0, 0, 0.2042], ["Sr", "2g", 0, 0, 0.4011], ["Ti", "1d", 0.5, 0.5, 0.5], ["Ti", "2h", 0.5, 0.5, 0.1058], ["Ti", "2h", 0.5, 0.5, 0.3026], ["O", "1c", 0.5, 0.5, 0], ["O", "2e", 0, 0.5, 0.5], ["O", "2h", 0.5, 0.5, 0.2028], ["O", "2h", 0.5, 0.5, 0.401], ["O", "4i", 0, 0.5, 0.1058], ["O", "4i", 0, 0.5, 0.3018]]}}, "values": {"formation_energy_eV_per_atom": -3.412, "energy_above_hull_meV_per_atom": 9, "cohesive_energy_eV_per_atom": 6.4, "band_gap_eV": 2.22, "density_g_per_cm3": 5.75, "volume_Å3_per_atom": 12.2, "magnetic_order": "none", "formation_energy_with_spin_orbit_eV_per_atom": -3.412, "band_gap_with_spin_orbit_eV": 2.16, "dimensions_of_bonding": 3, "is_polar": false, "nearest_neighbours_Å": {"Ti–O": 1.93, "Sr–O": 2.73, "Ra–O": 2.78}, "neighbours": {"Ra": "12 O (4 at 2.78 and 8 at 2.89 Å) [RaO₁₂ cuboctahedron]", "Sr1 and Sr2": "12 O at 2.73 to 2.78 Å [SrO₁₂ cuboctahedron]", "Ti1, Ti2 and Ti3": "6 O at 1.93 to 2.08 Å [TiO₆ octahedron]", "O1": "2 Ti at 2.08 Å (180° apart) and 4 Ra at 2.78 Å", "O2, O3, O4 and O6": "2 Ti at 1.93 to 1.97 Å (180° apart) and 4 Sr at 2.76 to 2.78 Å", "O5": "2 Ti at 1.97 Å (178° apart), 2 Sr at 2.73 Å and 2 Ra at 2.89 Å"}, "shortest_distances_of_other_pairs_Å": {"Sr–Ti": 3.39, "Ra–Ti": 3.47, "Ti–Ti": 3.88, "Sr–Sr": 3.89, "Ra–Ra": 3.94}, "lowest_mixture_of_other_formulas": [{"formula": "SrTiO3", "space_group": "I4/mcm", "share_of_atoms": 0.8, "formation_energy_eV_per_atom": -3.454, "structure_is_from": "the Materials Project"}, {"formula": "RaTiO3", "space_group": "Amm2", "share_of_atoms": 0.2, "formation_energy_eV_per_atom": -3.29, "structure_is_by_analogy": true}], "energy_above_that_mixture_meV_per_atom": 9}, "notes_on_the_results": {"notes": ["Through its 12 O, Ra shares faces with 4 Ra, 2 Sr and 8 Ti, and corners with 4 Ra and 8 Sr. Through its 12 O, Sr1 shares faces with 1 Ra, 5 Sr and 8 Ti, and corners with 4 Ra and 8 Sr. Through its 12 O, Sr2 shares faces with 6 Sr and 8 Ti, and corners with 12 Sr. Through their 6 O, Ti1 and Ti3 each share faces with 8 Sr, and corners with 6 Ti (Ti–O–Ti 180°). Through its 6 O, Ti2 shares faces with 4 Ra and 4 Sr, and corners with 6 Ti (Ti–O–Ti 178 to 180°).", "The relaxed crystal is itself among the listed phases, one built by analogy with a form of BaSr₄Ti₅O₁₅.", "No moments survive from a start with parallel spins.", "Whether the band gap is direct is left open, since the calculated cell is nearly 5 copies of a smaller one, whose bands it folds together."]}, "run_times": {"relaxation_and_ground_state": ["The learned potential PET-MAD, first guess at the structure, which DFT may not use (25 atoms): 15 s on 4 vCPUs (AMD EPYC).", "r²SCAN single point, 3 runs (25 atoms): from 14 s (25 k-points) to 55 s (32 k-points, spin-polarised) on 4 vCPUs (Intel Xeon), summing to 1.8 min.", "r²SCAN relaxation (25 atoms, 32 k-points, 6 steps): 2.6 min on 4 vCPUs (Intel Xeon).", "r²SCAN single point with band energies (25 atoms, 32 k-points, bands at 40 k-points): 6 s on 16 vCPUs (AMD EPYC).", "r²SCAN single point with band energies (25 atoms, 32 k-points, bands at 6 k-points): 37 s on 4 vCPUs (Intel Xeon).", "r²SCAN+SOC single point with band energies (25 atoms, 25 k-points, bands at 11 k-points): 2.5 min on 16 vCPUs (Intel Xeon).", "Together these used 63 vCPU-minutes."]}}